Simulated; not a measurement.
{"formula": "Ca2GaRuO6", "space_group": "P2_1/c", "property": "relaxed structure and formation energy", "method": {"name": "r²SCAN", "program": "dft", "known_error": "On oxides and halides in our tests, it missed measured formation enthalpies by 0.07 eV per atom and volumes by 1% on average. Its competing phases and elements may have used any of our builds. Put on one zero, their energies agreed within 0.13 meV per atom in nine of ten, but about one magnetic run in fifty ended in another state."}, "notes": ["A learned potential took the relaxation's first steps, and DFT finished it. No distortion of lower symmetry was looked for, except any that an order of spins or orbitals brings, so the crystal may be unstable against one.", "The hull is built from a list of measured and predicted phases of these elements, in the same method. Most of those were relaxed by a learned potential and then loosely by DFT, which in a few left the potential's cell as it was.", "In our tests the cohesive energies of 22 transition metals missed by 0.4 eV per atom on average, and a compound carries its elements' errors in proportion.", "A label such as O1 counts that element's sites, in the structure's order.", "Our list of phases has no other structure of this formula, so none was compared.", "Its gap is called direct or indirect in the zone of the magnetic cell, which is twice as large as the crystal's primitive cell and folds its bands.", "The calculation leaves out spin–orbit coupling, which is strong on Ru, and can change or remove the moments, and with them the order and any gap.", "r²SCAN can choose the wrong magnetic order, or give one to a crystal that really has none."], "caution": "Some of these results are doubtful; see the notes after them.", "values": {"formation_energy_eV_per_atom": -2.306, "energy_above_hull_meV_per_atom": 0, "cohesive_energy_eV_per_atom": 5.34, "band_gap_eV": 1.08, "gap_is_direct": false, "least_direct_gap_eV": 1.09, "density_g_per_cm3": 5.18, "volume_Å3_per_atom": 11.12, "magnetic_order": "antiferromagnetic", "kind_of_order_is_decided_in_this_method": true, "net_moment_μB_per_formula_unit": 0.0, "dimensions_of_bonding": 3, "is_polar": false, "nearest_neighbours_Å": {"Ru–O": 1.95, "Ga–O": 1.97, "Ca–O": 2.32}, "neighbours": {"Ca": "8 O at 2.32 to 2.67 Å [2 more O at 3.09 to 3.17 Å]", "Ga": "6 O (2 at 1.97, 2 at 1.98 and 2 at 1.99 Å) [GaO₆ octahedron]", "Ru": "6 O (2 at 1.95 and 4 at 1.96 Å) [RuO₆ octahedron]", "O1": "1 Ru at 1.95 Å, 1 Ga at 1.97 Å (Ru–O–Ga 152°) and 2 Ca at 2.32 and 2.39 Å", "O2": "1 Ru at 1.96 Å, 1 Ga at 1.98 Å (Ru–O–Ga 152°) and 3 Ca (1 at 2.34, 1 at 2.56 and 1 at 2.65 Å)", "O3": "1 Ru at 1.96 Å, 1 Ga at 1.99 Å (Ru–O–Ga 152°) and 3 Ca (1 at 2.34, 1 at 2.55 and 1 at 2.67 Å)"}, "shortest_distances_of_other_pairs_Å": {"Ca–Ga": 3.1, "Ca–Ru": 3.11, "Ca–Ca": 3.74, "Ga–Ru": 3.8}, "lowest_mixture_of_other_formulas": [{"formula": "Ca4Ru2O9", "space_group": "P2_1/c", "share_of_atoms": 0.562, "formation_energy_eV_per_atom": -2.36, "structure_is_by_analogy": true}, {"formula": "CaGa4O7", "space_group": "C2/c", "share_of_atoms": 0.3, "formation_energy_eV_per_atom": -2.306, "structure_is_from": "the Materials Project"}, {"formula": "Ca2Ru2O7", "space_group": "Ima2", "share_of_atoms": 0.138, "formation_energy_eV_per_atom": -1.983, "structure_is_by_analogy": true}], "energy_above_that_mixture_meV_per_atom": -14}, "structure": {"cell": {"a": 5.35, "b": 5.465, "c": 9.299, "beta": 125.12}, "sites": [["Ca", "4e", 0.2605, 0.0502, 0.7491], ["Ga", "2a", 0, 0, 0], ["Ru", "2d", 0.5, 0, 0.5], ["O", "4e", 0.1662, 0.0219, 0.2511], ["O", "4e", 0.2498, 0.7047, 0.0436], ["O", "4e", 0.3425, 0.2083, 0.0447]], "relaxed_in": "r²SCAN", "before_relaxation": {"source": "a calculated one from the Alexandria database", "space_group": "P2_1/c", "cell": {"a": 5.411, "b": 5.548, "c": 9.408, "beta": 125.09}, "sites": [["Ca", "4e", 0.2612, 0.0529, 0.7488], ["Ga", "2a", 0, 0, 0], ["Ru", "2d", 0.5, 0, 0.5], ["O", "4e", 0.1612, 0.0251, 0.251], ["O", "4e", 0.2499, 0.7032, 0.0457], ["O", "4e", 0.3473, 0.2071, 0.0477]]}}, "notes_on_the_results": {"notes": ["Through its 8 O, Ca shares faces with 1 Ga and 1 Ru, edges with 4 Ca, 2 Ga and 2 Ru, and corners with 6 Ca, 1 Ga and 1 Ru. Through its 6 O, Ga shares faces with 2 Ca, edges with 4 Ca, and corners with 2 Ca and 6 Ru. Through its 6 O, Ru shares faces with 2 Ca, edges with 4 Ca, and corners with 2 Ca and 6 Ga.", "The formation energy is relative to fcc Ca, α-Ga, hcp Ru and O₂ molecules.", "Without a U, the gap in r²SCAN of a compound with moments on an open d shell can be several times too narrow."]}, "run_times": {"relaxation_and_ground_state": ["The learned potential PET-MAD, first guess at the structure, which DFT may not use (20 atoms): 13 s on 4 vCPUs (AMD EPYC).", "r²SCAN single point, 2 runs (20 atoms): 14 s (90 k-points, light settings) and 17 s (36 k-points, spin-polarised) on 4 vCPUs (AMD EPYC).", "r²SCAN single point, 14 runs (spin-polarised): from 9 s (20 atoms, 100 k-points, light settings) to 43 s (40 atoms, 96 k-points) on 16 vCPUs (AMD EPYC), summing to 4.4 min.", "r²SCAN relaxation (20 atoms, 90 k-points, spin-polarised, 5 steps): 15 s on 16 vCPUs (AMD EPYC).", "r²SCAN single point with band energies, 2 runs (40 atoms, 96 k-points, spin-polarised): 47 s (bands at 14 k-points) and 79 s (bands at 68 k-points) on 16 vCPUs (AMD EPYC).", "Together these used 1.8 vCPU-hours."]}}